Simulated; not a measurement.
{"material": "amorphous Sn₆₄In₁₇Si₁₀W₉ oxide", "nominal_atomic_percent": {"In": 5.66, "O": 66.72, "Si": 3.33, "Sn": 21.3, "W": 3.0}, "how_its_cells_were_made": "The learned potential PET-MAD-S 1.6 cooled 6 melts of about 99 atoms (starting temperature 3100 to 3500 K) at 69 to 77 K/ps, with its pressure corrected to DFT's, to 45% of their starting temperature, and then to 300 K in a few ps. VASP, in r²SCAN+rVV10 without spin, then relaxed each glass's atoms and volume at 0 K. Springs kept the hot anions from pairing. So fast a quench leaves more disorder than a real glass has, and the composition may really crystallise or unmix.", "cells": 6, "density": {"method": "The volume that VASP's r²SCAN+rVV10 gave after the learned potential's quench.", "known_error": "It was 4% from the measured density (root mean square) in 45 oxide glasses and dense films.", "g_per_cm3": 6.33}, "thermal_conductivity": {"method": "Calculated by the harmonic theory of Allen and Feldman, in r²SCAN+rVV10 without spin, by our plane-wave PAW DFT code. That relaxed each cell's atoms again at its volume, to 0.003 eV/Å, and found its force constants by perturbation theory, at 500 eV and Γ. They were interpolated to 4×4×4 wavevectors, with the long-ranged forces of the Born charges. A mode's diffusivity sums its couplings to the others by the heat flux, and we gave that sum's delta function a Gaussian's standard deviation of 1.1 to 1.2 meV, which is four spacings of the lower half of the modes. The modes have Bose–Einstein statistics, and the structure is frozen at every temperature. Anharmonicity, the long free paths of sound waves, any electrons' heat and a film's interfaces are left out.", "known_error": "It usually reads low, and it failed its check on films. For about 55 bulk oxide glasses at room temperature, it gave a median 0.8 of the measured value, and 0.65 to 1.1 for eight in ten. About a quarter of those were measured as diffusivities, which we multiplied by our own heat capacities. For 19 oxide and nitride films the median was 0.8 too, but that range was 0.5 to 1.6, and it predicted the changes between one laboratory's films no better than assuming none. In–Zn and In–Ga–Zn oxides read 0.45 to 0.75, and no oxide of Hf or Zr could be checked. Other temperatures are nearly unchecked, and the cold values can be much lower still, as Si₃N₄'s was at 100 K.", "numerical_tests": "In tests on three to fourteen oxide cells each, other k-points, a higher cutoff or HSE06 moved the value at 300 K by under 2%. Twice the atoms moved Al₂O₃'s by 2%, and SiO₂'s by −1 ± 8%. VASP's force constants, with our own sum, agreed within 3% in two cells.", "at_300_k_w_per_m_k": 0.712, "its_standard_error_over_the_cells": 0.01, "by_cell_at_300_k_w_per_m_k": {"1": 0.764, "2": 0.691, "3": 0.668, "4": 0.732, "5": 0.685, "6": 0.733}, "thermal_diffusivity_at_300_k_mm2_per_s": 0.3, "by_temperature_w_per_m_k": {"100 K": 0.395, "150 K": 0.522, "200 K": 0.609, "250 K": 0.669, "300 K": 0.712, "400 K": 0.765, "500 K": 0.795, "600 K": 0.813}}, "minimum_thermal_conductivity": {"method": "Cahill and Pohl's formula, for comparison, with the speeds of sound from Voigt's averages of VASP's r²SCAN+rVV10 elastic constants. For those a learned potential proposed how the ions follow a strain.", "known_error": "For about 75 oxides and nitrides, the value at 300 K was a median 1.0 times the measured one, and 0.7 to 1.6 for eight in ten. Such cells' Young's moduli average about a fifth under the measured ones, so the speeds are probably a tenth low.", "longitudinal_and_transverse_speeds_km_per_s": [4.95, 2.57], "at_300_k_w_per_m_k": 0.92, "at_high_temperature_w_per_m_k": 1.0}, "thermodynamics": {"method": "Our harmonic sums over the same r²SCAN+rVV10 modes of our DFT code, at constant volume.", "known_error": "They weren't checked against measurements. They leave out anharmonicity, expansion, the glass transition and the configurational entropy.", "heat_capacity_j_per_g_k": {"100 K": 0.159, "150 K": 0.235, "200 K": 0.295, "250 K": 0.341, "300 K": 0.375, "400 K": 0.421, "500 K": 0.447, "600 K": 0.464}, "vibrational_entropy_at_300_k_j_per_k_and_mole_of_atoms": 19.7, "zero_point_energy_mev_per_atom": 71.9}, "vibrations": {"method": "Our sums over the same harmonic r²SCAN+rVV10 modes and Allen–Feldman diffusivities of our DFT code, with the cells pooled. A participation ratio is 1 where all atoms share a mode's energy equally.", "known_error": "They weren't checked against measurements. In four cells of various glasses, VASP's wavenumbers agreed within about 5 cm⁻¹ (root mean square). So small a cell describes the lowest band poorly, and overstates a localised mode's participation ratio.", "columns": ["per cent of the modes", "their mean diffusivity in mm²/s", "per cent of the conductivity at 300 K", "their mean participation ratio at Γ", "per cent of the infrared intensity at Γ, by the Born charges of every cell"], "by_wavenumber_per_cm": {"0 to 100": [9.3, 0.541, 22.6, 0.24, 1.4], "100 to 200": [18.9, 0.391, 32.1, 0.35, 5.8], "200 to 300": [16.6, 0.273, 18.3, 0.38, 11.8], "300 to 400": [12.2, 0.203, 8.9, 0.31, 13.4], "400 to 500": [11.8, 0.2, 7.3, 0.26, 15.8], "500 to 600": [10.3, 0.212, 5.8, 0.22, 15.9], "600 to 700": [8.3, 0.177, 3.1, 0.17, 12.0], "700 to 800": [5.7, 0.115, 1.2, 0.09, 7.8], "800 to 900": [3.3, 0.095, 0.4, 0.06, 7.5], "900 to 1000": [2.2, 0.059, 0.1, 0.06, 4.6], "1000 to 1100": [1.2, 0.052, 0.0, 0.04, 3.6], "1100 to 1200": [0.1, 0.024, 0.0, 0.02, 0.2]}}, "dielectric_response": {"method": "Perturbation theory in r²SCAN+rVV10 by our DFT code, on a shifted 2×2×2 mesh, with the ions' part from the harmonic modes at Γ. One soft mode can dominate that part in a cell, so these are medians over every cell.", "known_error": "These weren't themselves checked against measurements. In 356 oxide cells both constants were a median 2% above those of a method in VASP, whose static constant erred by about 25% against measured oxides. That one was 1.6 to 1.8 times too high for five of nine films with much La or Zr, and only 0.4 to 0.6 of the four highest measured constants, those of Nb₂O₅, SrTa₂O₆, LaLuO₃ and a bismuth borate.", "electronic_dielectric_constant": 4.14, "static_dielectric_constant": 15.1, "mean_born_charges_e": {"In": 3.51, "O": -2.05, "Si": 3.52, "Sn": 4.13, "W": 5.63}}, "run_times": ["r²SCAN+rVV10 relaxation, perturbation theory with a field and Allen–Feldman sums in our DFT code, 6 runs (97 to 99 atoms): 552 to 676 s each on 16 vCPUs (AMD EPYC, Intel Xeon)."]}